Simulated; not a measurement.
{"formula": "AgO", "space_group": "P2_1/c", "property": "surface energy and band edges", "of": {"face": "(1 0 -1)", "termination": "O, with 2 Ag at 0.33 Å beneath it as cut"}, "method": {"name": "r²SCAN on a slab, with HSE06 for the band edges that are marked so", "program": "dft", "known_error": "In our tests on ten faces, ionisation energies were on average 0.4 eV off in HSE06 and 0.8 in r²SCAN, and up to 1.1 and 1.7 too low (MgO), and seven faces' affinities 0.3 and 0.4 eV off on average, and up to 0.9 and 1.2; the surface energy is untested."}, "notes": ["The band edges given are the crystal's own.", "The surface stress is rough: in our test on one face of a metal, it went from 0.8 to 1.9 N/m with the mesh and the thickness.", "The cut breaks 8.4 Ag–O (2.03 Å) bonds per nm², besides 8.4 Ag–O (2.68 Å) contacts, for the two new faces together.", "The slab is bare and stoichiometric. A learned potential (PET-OMat) chose its cut and starting positions, from which r²SCAN relaxed it, with its middle held. A reconstruction may have been missed."], "caution": "Some of these results are doubtful; see the notes after them.", "values": {"surface_energy_J_per_m2": 0.99, "ionisation_energy_eV": 5.69, "electron_affinity_eV": 5.52, "ionisation_energy_hse06_eV": 6.2, "electron_affinity_hse06_eV": 5.33, "work_function_eV": 5.64, "gap_at_face_eV": 0.0, "tensile_surface_stress_averaged_over_directions_N_per_m": 0.4, "outer_atoms_move_out_from_slab_middle_A": {"O": {"least": -0.45, "greatest": 0.21}}}, "structure": {"cell": {"a": 5.797, "b": 3.53, "c": 5.535, "beta": 107.13}, "sites": [["Ag", "2a", 0, 0, 0], ["Ag", "2d", 0.5, 0, 0.5], ["O", "4e", 0.2068, 0.1684, 0.7803]], "relaxed_in": "r²SCAN", "starting_structure": "a measured one from the Crystallography Open Database", "slab": {"atoms": 80, "thickness_A": 22.8, "surface_cell": {"a": 6.73, "b": 7.06, "gamma": 90.0}}}, "ground_state": {"method": "r²SCAN", "program": "dft", "energy_above_hull_meV_per_atom": 0, "magnetic_order": "none"}, "notes_on_the_results": {"notes": ["Relaxing forms new Ag–O bonds of 2.08 Å in place of severed ones, and doubles the face's cell.", "The face has states of its own at the Fermi level. Moments or a larger reconstruction could open a gap and lower the energy.", "HSE06 was run on a mesh that is coarse for a slab with no gap, so its band edges are less sure.", "The surface stress isn't converged with thickness: a thinner slab gives 0.8 N/m.", "The remaining notes are on the crystal's structure and ground state.", "In r²SCAN, a gap as narrow as this crystal's is often half the real one, or less."]}, "run_times": {"this_property": ["The learned potential PET-OMat, first guess at the structure, which DFT may not use (8 atoms): 9 s on 4 vCPUs (Intel Xeon).", "The learned potential PET-OMat, screening and relaxations of candidate slabs, 3 runs (at most 128 atoms): from 71 s (1 face) to 4.0 min (12 faces) on 16 vCPUs, summing to 6.4 min.", "r²SCAN relaxation in a fixed cell (40 atoms, 16 k-points, cell with vacuum, 6 steps): 90 s on 4 vCPUs (Intel Xeon 6975P-C).", "r²SCAN relaxation in a fixed cell (40 atoms, 36 k-points, cell with vacuum, 4 steps): 57 s on 16 vCPUs (AMD EPYC).", "r²SCAN single point (40 atoms, 72 k-points, cell with vacuum): 65 s on 16 vCPUs (AMD EPYC).", "r²SCAN single point, 2 runs: 64 s (8 atoms, 1,944 k-points) and 80 s (16 atoms, 1,080 k-points) on 4 vCPUs (Intel Xeon 6975P-C).", "r²SCAN relaxation in a fixed cell, 6 runs (cell with vacuum): from 27 s (24 atoms, 28 k-points, 7 steps) to 7.0 min (80 atoms, 36 k-points, 8 steps) on 16 vCPUs (AMD EPYC), summing to 15 min.", "r²SCAN single point, 7 runs (cell with vacuum): from 15 s (24 atoms, 40 k-points) to 4.5 min (80 atoms, 72 k-points) on 16 vCPUs (AMD EPYC), summing to 11 min.", "r²SCAN single point, 2 runs: 10 s (8 atoms, 280 k-points) and 19 s (24 atoms, 15 k-points, cell with vacuum) on 4 vCPUs (AMD EPYC).", "HSE06 single point with band energies (8 atoms, 128 k-points, bands at 2 k-points): 20 s on 16 vCPUs (Intel Xeon).", "HSE06 single point (8 atoms, 128 k-points): 31 s on 16 vCPUs (Intel Xeon).", "r²SCAN single point with band energies, 2 runs (8 atoms, bands at 1 k-point): 8 s (128 k-points) and 9 s (160 k-points) on 4 vCPUs (AMD EPYC).", "r²SCAN single point with band energies (32 atoms, 40 k-points, bands at 37 k-points, cell with vacuum): 49 s on 16 vCPUs (AMD EPYC).", "HSE06 single point, 3 runs (cell with vacuum): from 45 s (24 atoms, 15 k-points) to 2.3 min (48 atoms, 9 k-points) on 16 vCPUs (AMD EPYC), summing to 5.3 min.", "Together these used 11 vCPU-hours.", "These runs were for 3 cuts of its faces together."]}}